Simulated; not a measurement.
{"subject": "Diffusion of one Cu adatom at a close-packed step, with Ti in every second site of its edge, of Cu(100)", "series": ["Cu adatoms at a close-packed step of Cu(100), with a solute in its edge, in which the solute changes"], "substrate": "The cell has Cu₇₈Ti₂ and one adatom, in 10.08 × 11.55 Å at 84°, and is 22.9 Å high. It was cut from the fcc crystal (a = 3.564 Å in PBEsol), with close-packed rows along x, and its lowest 40 atoms are held. The slab is the vicinal (9 1 1) face, whose straight steps have no kinks and lie only four or five rows apart. The added element's arrangement is a chosen model, and wasn't compared with others, such as mixed, clustered or misfitted ones. In PBEsol the slab's moments of over 0.3 μB are of both signs. The clean slab was relaxed in each semilocal method, also from one random shake, which found nothing lower by over 0.02 eV. No other reconstruction was tried, whatever the real face does.", "method": {"PBEsol": "Plane-wave PAW in the DFT code, with a cutoff of 420 eV (the middle of a smooth one), 3 × 3 k-points centred on Γ, Gaussian smearing of 0.15 eV extrapolated to zero, and a dipole correction. Spin is collinear, with a free moment. Each site and saddle is converged to 0.03 eV/Å on DFT's own forces, and each saddle's DFT curvature along its path is negative or nearly zero, unless a doubt says otherwise. Forces had an SCF tolerance of 1e-6 eV an atom, which is looser than the default. Each energy had the default, and the program's search for lower electronic states. In a magnetic slab that search keeps the order of the slab's moments.", "r²SCAN+rVV10": "Converged in the same way at its own lattice constant (-0.1%), with a cutoff of 450 eV. Its points began at PBEsol's, and it had no search of its own for other sites or paths.", "RPBE": "Converged in the same way at its own lattice constant (+3.1%), with a cutoff of 420 eV. Its points began at PBEsol's, and it had no search of its own for other sites or paths.", "search": "The learned potential PET-MAD-S v1.6.0, corrected to this case's 76 PBEsol points, proposed the structures. From 42 unlike places it found 15 sites and traced 22 paths between sites, and 4 exchanges with one surface atom, of which DFT followed the lowest if it came within about 0.6 eV of the hops. Every energy here is DFT's, but which sites a saddle joins, and the stability of each point in other directions, rest on that corrected potential.", "left_out": "The energies have no zero-point or thermal part, and no spin–orbit coupling. The cell is neutral, and the surface has no defects but those named."}, "known_errors": ["Against 5 measured barriers along steps, r²SCAN+rVV10's median error is 35% (0.27 eV), and against 10 measured Ehrlich–Schwoebel barriers it is 0.15 eV (120% of their mean size), with 0.68 eV the worst. PBEsol's are 39% and 136%, and RPBE's 30% and 98%. Always guessing the median measured value would err by 18% and 0.05 eV (44%), so both miss our marks. It was noticed afterwards that one measured descent probably counts from a trap at the step's brink. Counted so, r²SCAN+rVV10's median error falls to 0.10 eV (85%), which still misses. Real steps have kinks, at which descent can be easier. On flat faces, mostly of metals, r²SCAN+rVV10's barriers have a median error of 26% against 87 measurements, which misses our mark of 20%.", "Against 26 measured adsorption energies of metal atoms, nearly all on metals, r²SCAN+rVV10's median error is 26% (0.53 eV; always guessing the measured median gives 15%), and it binds too strongly in 21. That misses our mark of 10%.", "A harder search from other starts, begun on another potential, was made for 7 random cases of this sort (1 slower one had not ended, and may do worse). It changed none of 27 barriers by over 0.03 eV, and 1 more had a value in only one of the searches. Rearranged structures are only met by chance, and it met one over 0.1 eV below the usual search's lowest in none of those cases.", "In 4 random cases at steps, one more layer with a finer k-mesh and more vacuum changed barriers by a mean of 0.02 eV (4% of their mean size) and at most 0.05 eV, and adsorption energies by a mean of 0.01 eV (1% or less of their mean size) and at most 0.01 eV. It changed one case's Ehrlich–Schwoebel barriers by more, from +0.09 to -0.06 eV by a hop, and from -0.07 to -0.16 by exchange. Wider terraces weren't tried. "], "meanings": "An adsorption energy is from the clean slab and the free atom, and is negative where the atom binds. The terrace's hop runs along the step, between the first and second rows behind the edge's own. A barrier for descending counts from the lowest site at the brink, or from the terrace's if the brink has none. An Ehrlich–Schwoebel barrier is the descent's saddle less that of the terrace's hop. In an exchange the adatom takes the place of an atom of the edge, and pushes it out to the step's foot. Exchange on the terrace and along the foot isn't covered, though on some (100) faces it is the terrace's easier move.", "energies_eV": {"barrier for hopping on the terrace": {"PBEsol": 0.673, "r²SCAN+rVV10": 0.653, "RPBE": 0.536}, "barrier for hopping along the step's foot": {"PBEsol": 0.43, "r²SCAN+rVV10": 0.486, "RPBE": 0.322}, "barrier for descending by a hop": {"PBEsol": 0.771, "r²SCAN+rVV10": 0.689, "RPBE": 0.513}, "Ehrlich–Schwoebel barrier, by a hop": {"PBEsol": -0.005, "r²SCAN+rVV10": 0.035, "RPBE": -0.161}, "barrier for descending by exchange": {"PBEsol": 0.315, "r²SCAN+rVV10": 0.288, "RPBE": 0.247}, "Ehrlich–Schwoebel barrier, by exchange": {"PBEsol": -0.46, "r²SCAN+rVV10": -0.366, "RPBE": -0.427}, "energy at the step's foot, from the terrace": {"PBEsol": -0.531, "r²SCAN+rVV10": -0.571, "RPBE": -0.429}, "adsorption energy at the step's foot": {"PBEsol": -3.96, "r²SCAN+rVV10": -4.032, "RPBE": -2.987}}, "agreement_between_methods": ["The barrier for hopping along the step's foot spans 0.164 eV among these 3 methods, or 40% of their mean size.", "They disagree on the sign of the Ehrlich–Schwoebel barrier, by a hop.", "The adsorption energy at the step's foot spans 1.045 eV among these 3 methods, or 29% of their mean size.", "Of descent by a hop and descent by exchange, descent by exchange is lower in PBEsol, r²SCAN+rVV10 and RPBE."], "rates_per_second": {"about": "At 25, 100, 250 and 400 °C, for crossing one copy of that saddle from the site that its barrier counts from, by transition-state theory with no tunnelling or recrossing. Every method takes PBEsol's prefactors, which treat the adatom alone, on a held slab, as a quantum harmonic oscillator. The prefactors haven't been checked against measurements, and an error of 0.1 eV in a barrier changes a rate 49-fold at 25 °C and 5.6-fold at 400 °C.", "hopping on the terrace": {"prefactor": "3.8e12, 3.8e12, 3.7e12, 3.7e12 (from vibrations of 3.8, 4.0 and 5.2 THz at the site, and 3.7 and 5.6 THz across the saddle)", "PBEsol": "1.6e1, 3.1e3, 1.2e6, 3.4e7", "r²SCAN+rVV10": "3.5e1, 5.7e3, 1.9e6, 4.8e7", "RPBE": "3.3e3, 2.2e5, 2.6e7, 3.6e8", "fastest_over_slowest": "2.1e2, 71, 21, 11"}, "hopping along the step's foot": {"prefactor": "3.8e12, 3.8e12, 3.8e12, 3.8e12 (from vibrations of 3.4, 4.2 and 5.3 THz at the site, and 3.6 and 5.5 THz across the saddle)", "PBEsol": "2.1e5, 6.0e6, 2.7e8, 2.3e9", "r²SCAN+rVV10": "2.3e4, 1.0e6, 7.9e7, 8.7e8", "RPBE": "1.4e7, 1.7e8, 3.0e9, 1.5e10", "fastest_over_slowest": "5.9e2, 1.6e2, 38, 17"}, "descending by a hop": {"prefactor": "4.7e12, 4.7e12, 4.6e12, 4.6e12 (from vibrations of 3.3, 3.9 and 5.0 THz at the site, and 2.6 and 5.3 THz across the saddle)", "PBEsol": "4.4e-1, 1.8e2, 1.7e5, 7.8e6", "r²SCAN+rVV10": "1.1e1, 2.3e3, 1.1e6, 3.2e7", "RPBE": "1.0e4, 5.5e5, 5.3e7, 6.7e8", "fastest_over_slowest": "2.3e4, 3.1e3, 3.1e2, 85"}, "descending by exchange": {"prefactor": "3.8e12, 3.8e12, 3.7e12, 3.7e12 (assumed to be that for hopping on the terrace, so these rates may be tenfold off or more)", "PBEsol": "1.8e7, 2.1e8, 3.5e9, 1.6e10", "r²SCAN+rVV10": "5.1e7, 4.8e8, 6.3e9, 2.6e10", "RPBE": "2.5e8, 1.7e9, 1.6e10, 5.3e10", "fastest_over_slowest": "14, 8.3, 4.5, 3.2"}}, "sites_and_saddles_in_PBEsol": {"terrace site": {"nearest_neighbours_A": "1 Cu at 2.35, 2 Cu at 2.38, 1 Cu at 2.39", "distance_beyond_the_edge's_row_A": -3.76, "height_over_the_edge's_row_A": 1.66, "most_displaced_atom_of_the_slab": "Cu, by 0.06 Å", "adatom's_Bader_charge_e": -0.04, "adatom's_Hirshfeld_moment_muB_along_the_top_layer's": 0.01, "change_in_the_work_function_eV": -0.1, "atoms_around_the_adatom_A": "Cu 0.00 0.00 0.00; Cu -1.29 1.42 -1.36; Cu 1.30 -1.03 -1.71; Cu 1.30 1.53 -1.28; Cu -1.27 -1.08 -1.71; Cu 0.02 0.49 -3.27; Cu -0.01 2.98 -2.89; Cu 0.01 -1.99 -3.64; Cu 2.51 0.49 -3.27; Cu -2.52 0.49 -3.27; Ti -1.25 3.89 -0.84"}, "saddle on the terrace": {"energy_over_the_terrace_site_eV": 0.673, "nearest_neighbours_A": "2 Cu at 2.28", "distance_beyond_the_edge's_row_A": -3.75, "height_over_the_edge's_row_A": 1.92, "most_displaced_atom_of_the_slab": "Cu, by 0.08 Å", "adatom's_Bader_charge_e": 0.0, "adatom's_Hirshfeld_moment_muB_along_the_top_layer's": 0.0, "change_in_the_work_function_eV": -0.15, "adatom's_rough_share_of_the_motion_along_the_path": 0.93, "atoms_around_the_adatom_A": "Cu 0.00 0.00 0.00; Cu -0.01 1.62 -1.60; Cu 0.00 -1.01 -2.05; Cu 2.48 1.39 -1.59; Cu -2.49 1.40 -1.59; Cu 2.49 -1.04 -1.96; Cu -2.50 -1.03 -1.96; Cu 1.25 0.53 -3.55; Cu -1.26 0.53 -3.55"}, "site at the brink": {"energy_over_the_terrace_site_eV": -0.102, "nearest_neighbours_A": "1 Cu at 2.36, 1 Cu at 2.40, 1 Cu at 2.43, 1 Ti at 2.48", "distance_beyond_the_edge's_row_A": -1.33, "height_over_the_edge's_row_A": 1.73, "most_displaced_atom_of_the_slab": "Cu, by 0.11 Å", "adatom's_Bader_charge_e": -0.23, "adatom's_Hirshfeld_moment_muB_along_the_top_layer's": 0.02, "change_in_the_work_function_eV": 0.02, "atoms_around_the_adatom_A": "Cu 0.00 0.00 0.00; Cu 1.21 -0.95 -1.79; Cu 1.12 1.57 -1.43; Cu -1.37 -0.99 -1.75; Ti -1.44 1.56 -1.29; Cu -0.14 0.61 -3.33; Ti 3.63 1.48 -1.27; Cu 2.39 0.60 -3.33; Cu -0.12 -1.89 -3.70"}, "saddle of the descent by a hop": {"energy_over_the_terrace_site_eV": 0.668, "nearest_neighbours_A": "1 Cu at 2.29, 1 Ti at 2.49", "distance_beyond_the_edge's_row_A": 0.79, "height_over_the_edge's_row_A": 1.96, "most_displaced_atom_of_the_slab": "Ti, by 0.06 Å", "adatom's_Bader_charge_e": -0.26, "adatom's_Hirshfeld_moment_muB_along_the_top_layer's": 0.06, "change_in_the_work_function_eV": -0.01, "adatom's_rough_share_of_the_motion_along_the_path": 0.99, "atoms_around_the_adatom_A": "Cu 0.00 0.00 0.00; Cu 0.90 -0.49 -2.05; Ti -1.64 -0.55 -1.79; Cu -0.40 1.06 -3.42; Cu 0.86 -2.96 -2.33; Ti 3.38 -0.55 -1.81; Cu -0.41 -1.46 -3.88; Cu 2.14 1.08 -3.43"}, "saddle of the descent by exchange": {"energy_over_the_terrace_site_eV": 0.213, "nearest_neighbours_A": "1 Cu at 2.29, 1 Cu at 2.33, 1 Ti at 2.45, 1 Cu at 2.56", "distance_beyond_the_edge's_row_A": -1.03, "height_over_the_edge's_row_A": 1.43, "most_displaced_atom_of_the_slab": "Cu, by 0.93 Å, with its neighbours 1 Cu at 2.33, 1 Cu at 2.36, 1 Cu at 2.37, 1 Ti at 2.56, 1 Ti at 2.62 Å", "adatom's_Bader_charge_e": -0.24, "adatom's_Hirshfeld_moment_muB_along_the_top_layer's": 0.0, "change_in_the_work_function_eV": 0.16, "adatom's_rough_share_of_the_motion_along_the_path": 0.31, "atoms_around_the_adatom_A": "Cu 0.00 0.00 0.00; Cu 0.88 -1.41 -1.58; Cu 0.66 2.07 -0.83; Ti -1.82 1.27 -1.03; Cu -1.66 -1.27 -1.47; Cu -0.48 0.29 -3.00; Ti 3.03 1.11 -1.01; Cu 1.98 0.24 -3.08; Cu 3.33 -1.35 -1.57; Cu -0.59 2.82 -2.69; Cu -0.50 -2.23 -3.46"}, "site at the step's foot": {"energy_over_the_terrace_site_eV": -0.531, "nearest_neighbours_A": "2 Cu at 2.38, 1 Cu at 2.42, 2 Cu at 2.47", "distance_beyond_the_edge's_row_A": 2.41, "height_over_the_edge's_row_A": -0.01, "most_displaced_atom_of_the_slab": "Cu, by 0.09 Å", "adatom's_Bader_charge_e": -0.07, "adatom's_Hirshfeld_moment_muB_along_the_top_layer's": 0.01, "change_in_the_work_function_eV": -0.03, "atoms_around_the_adatom_A": "Cu 0.00 0.00 0.00; Cu 1.32 -0.85 -1.79; Cu -1.32 -0.86 -1.79; Cu 0.00 -2.39 -0.34; Cu -1.27 1.61 -1.37; Cu 1.26 1.63 -1.37; Cu 0.00 0.66 -3.36; Ti 2.51 -2.43 -0.12; Ti -2.51 -2.44 -0.12; Cu 0.00 -1.83 -3.73"}, "saddle along the step's foot": {"energy_over_the_terrace_site_eV": -0.1, "nearest_neighbours_A": "1 Cu at 2.28, 1 Cu at 2.47, 1 Ti at 2.56, 1 Cu at 2.58", "distance_beyond_the_edge's_row_A": 2.24, "height_over_the_edge's_row_A": 0.27, "most_displaced_atom_of_the_slab": "Cu, by 0.20 Å", "adatom's_Bader_charge_e": -0.16, "adatom's_Hirshfeld_moment_muB_along_the_top_layer's": 0.04, "change_in_the_work_function_eV": 0.02, "adatom's_rough_share_of_the_motion_along_the_path": 0.89, "atoms_around_the_adatom_A": "Cu 0.00 0.00 0.00; Cu -0.28 -0.67 -2.16; Cu -0.29 1.83 -1.64; Ti 1.03 -2.32 -0.35; Cu -1.48 -2.04 -0.55; Cu 2.21 -0.62 -1.92; Cu 2.20 1.81 -1.62; Cu -2.82 -0.61 -2.00; Cu -2.81 1.83 -1.67; Cu 0.99 0.87 -3.61; Cu -0.26 -3.16 -2.44; Cu -1.55 0.88 -3.62; Cu 3.53 -2.19 -0.61"}}, "clean_surface": {"work_function_eV": {"PBEsol": 4.19, "r²SCAN+rVV10": 4.14, "RPBE": 3.9}, "largest_Hirshfeld_moment_of_an_atom_muB": {"PBEsol": 0.81, "r²SCAN+rVV10": 1.44, "RPBE": 1.27}}, "free_atom": {"moment_muB": {"PBEsol": 1.0, "r²SCAN+rVV10": 1.0, "RPBE": 1.0}}, "run_times": ["r²SCAN+rVV10 relaxation of a bulk metal in the DFT code (1 atoms): 8 s on 8 vCPUs (AMD EPYC).", "r²SCAN+rVV10 relaxation of a clean slab (80 atoms): 1,100 s on 16 vCPUs (AMD EPYC).", "PBEsol relaxation of a bulk metal in the DFT code (1 atoms): 7 s on 8 vCPUs (AMD EPYC).", "PBEsol relaxation of a clean slab, 2 runs (80 atoms): 279 to 1,222 s each on 16 vCPUs (Intel Xeon).", "search for sites and paths on the learned potential PET-MAD-S v1.6.0 (81 atoms): 1,225 s on 8 vCPUs (AMD EPYC).", "PBEsol single points that steer the search in the DFT code, 20 runs (81 atoms): 189 to 1,601 s each on 16 vCPUs (AMD EPYC, Intel Xeon).", "search for sites and paths on the learned potential PET-MAD-S v1.6.0, corrected to the DFT points so far, 6 runs (81 atoms): 196 to 782 s each on 16 vCPUs (AMD EPYC, Intel Xeon).", "PBEsol points that settle a minimum, and its search for lower states, in the DFT code, 6 runs (81 atoms): 486 to 3,133 s each on 16 vCPUs (AMD EPYC, Intel Xeon).", "PBEsol points that settle a saddle, and its search for lower states, in the DFT code, 12 runs (81 atoms): 477 to 1,996 s each on 16 vCPUs (AMD EPYC, Intel Xeon).", "PBEsol single point of a clean slab, with the search for lower states, in the DFT code (80 atoms): 1,564 s on 16 vCPUs (Intel Xeon).", "PBEsol states of a free atom in the DFT code (1 atoms): 11 s on 8 vCPUs (AMD EPYC).", "PBEsol single points for the adatom's vibrations in the DFT code, 6 runs (81 atoms): 377 to 843 s each on 16 vCPUs (AMD EPYC, Intel Xeon).", "r²SCAN+rVV10 single point of a clean slab, with the search for lower states, in the DFT code (80 atoms): 982 s on 16 vCPUs (AMD EPYC).", "r²SCAN+rVV10 states of a free atom in the DFT code (1 atoms): 31 s on 8 vCPUs (AMD EPYC).", "r²SCAN+rVV10 points that settle a minimum, and its search for lower states, in the DFT code, 3 runs (81 atoms): 634 to 1,497 s each on 16 vCPUs (AMD EPYC, Intel Xeon).", "r²SCAN+rVV10 points that settle a saddle, and its search for lower states, in the DFT code, 11 runs (81 atoms): 712 to 6,853 s each on 16 vCPUs (AMD EPYC, Intel Xeon).", "RPBE relaxation of a bulk metal in the DFT code (1 atoms): 6 s on 8 vCPUs (AMD EPYC).", "RPBE relaxation of a clean slab, 2 runs (80 atoms): 325 to 896 s each on 16 vCPUs (Intel Xeon).", "RPBE single point of a clean slab, with the search for lower states, in the DFT code (80 atoms): 2,672 s on 16 vCPUs (Intel Xeon).", "RPBE states of a free atom in the DFT code (1 atoms): 11 s on 8 vCPUs (AMD EPYC).", "RPBE points that settle a minimum, and its search for lower states, in the DFT code, 3 runs (81 atoms): 885 to 3,580 s each on 16 vCPUs (AMD EPYC, Intel Xeon).", "RPBE points that settle a saddle, and its search for lower states, in the DFT code, 11 runs (81 atoms): 885 to 8,923 s each on 16 vCPUs (AMD EPYC, Intel Xeon)."]}